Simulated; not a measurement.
{"formula": "BN", "space_group": "F-43m", "property": "the electronic and static permittivities, Born charges and optical vibrations at Γ", "method": {"name": "the dielectric response, starting from the crystal as relaxed in PBE", "program": "our DFT code", "run_in": "PBE", "as_run": ["Our DFT code calculated the response to a field and the vibrations at Γ by perturbation theory in PBE, for the relaxed crystal."], "by_quantity": ["birefringence: PBE, of the electrons alone, at long wavelengths; in size", "refractive index: PBE, of the electrons alone, at long wavelengths"], "in_general": "Perturbation theory gives the electronic permittivity and, except in most magnets, the Born charges. Where it can't take the ground state's functional, another stands in. Harmonic vibrations give the ions' part. Against measurements, r²SCAN's electronic permittivity was typically 5% off (HSE06's 2%), at worst 31% high or 66% low, and the top frequency 3%. Across 120 crystals, r²SCAN's static permittivity was typically 4% off below 20, and 21% above. Our DFT code gives the electrons' response and force constants. A repeat uses VASP. Our own scripts take slopes where runs give only forces or Berry phases, impose symmetry and sum rules, find the modes, and apply Gonze and Lee's formulas."}, "notes": ["Our DFT code calculated the response to a field and the vibrations at Γ by perturbation theory in PBE, for the relaxed crystal."], "structure": {"cell": {"a": 3.625}, "sites": [["B", "4a", 0, 0, 0], ["N", "4c", 0.25, 0.25, 0.25]], "relaxed_in": "PBE", "starting_structure": "a measured one from the Crystallography Open Database"}, "values": {"electronic_permittivity": 4.61, "static_permittivity": 7.0, "refractive_index": 2.148, "birefringence": 0, "lowest_optical_vibration_at_Γ_in_cm⁻¹": 1027, "highest_vibration_at_Γ_without_the_longitudinal_shift_in_cm⁻¹": 1027, "highest_vibration_at_Γ_with_the_longitudinal_shift_in_cm⁻¹": 1262}, "notes_on_the_results": {"notes": ["Electronic permittivity ε∞, with the ions held: 4.61. Well below the gap and above the vibrations, the mean gives a refractive index of 2.148.", "Born charges in e, as means over directions: B +1.91, N −1.91.", "Static permittivity, with the ions free and the cell held: 6.97. The ions' part comes from the vibration at 1027 cm⁻¹, whose kinetic energy is 56% B and 44% N.", "Optical vibrations at Γ, without the longitudinal shift, in cm⁻¹: 1027* (×3). Those marked * are infrared-active. With the field that a long polar wave brings, the highest frequency in any direction is 1262 cm⁻¹."]}, "run_times": {"this_calculation": ["Our DFT code, PBE DFPT Γ-point phonons, permittivity and Born charges with their ground state (2 atoms, 9×9×9 k-mesh, 10×10×10 k-mesh for the field's response in a reduced basis): 5 s on 4 vCPUs (Intel Xeon)."]}}